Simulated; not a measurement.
{"molecule": "Ru(C2Me2)(CO)4", "what": "The cross section and rate for the ionisation of (2-butyne)tetracarbonylruthenium by electrons, with its polarisability, in the gas", "formula": "C8H6O4Ru", "ligands": {"C2Me2": "2-butyne", "CO": "carbonyl"}, "about": "Each species is calculated as one molecule in vacuum, in its lowest form found. Molecules are chosen to fill series, and some have never been made.", "series": ["The ions of M(C2Me2)(CO)4, in the gas", "The ions of Ru(CO)4L (L neutral), in the gas"], "method": {"structure": "The lowest form found of the neutral, a singlet, from starts that the learned potential OrbMol-v2 proposed. It was relaxed in ωB97X-D3(BJ), in PySCF.", "cross_section": "The binary-encounter-Bethe (BEB) model of Kim and Rudd (Phys. Rev. A 50, 3954), a formula with no fitted constant, on the binding and kinetic energies of Hartree–Fock orbitals from PySCF 2.15.1. Those are in def2-TZVP. The level with the largest share (100%) of the orbital that ωB97X-D3(BJ)'s ion lacks is moved to ωB97M-V's vertical ionisation energy, as is any that lies above that, and the others keep Hartree–Fock's energies, which are often too deep. The rates depend strongly on those levels, so they're rougher than the peak. It's the total over all the ions that a collision gives, but leaves out excitation followed by autoionisation. Orbitals of like energies are listed together. Atoms beyond Ne have that basis uncontracted, and SBKJC core potentials, after Huo and Kim (Chem. Phys. Lett. 319, 576). Ionisation from those cores is left out.", "on_G₀W₀'s_levels": "The same sum, on ωB97X-D3(BJ)'s orbitals in that basis, with their binding energies from PySCF's G₀W₀ (density-fitted, by analytic continuation), and with no level moved. Each estimates a band of the photoelectron spectrum, without spin–orbit coupling, though beyond about 20 eV a real band often breaks up into satellites. Levels that DFT puts deeper than 40 eV only keep DFT's energies, and are marked so. A level's make-up is Löwdin's, in the free atoms' orbitals.", "dipole_and_polarisability": "ωB97M-V without its VV10 term, in PySCF, with all electrons in x2c-TZVPPall and diffuse functions. The polarisability is the electronic part alone, from the dipole in small static fields."}, "checks_against_measurements": ["On 1 measured peak cross section of a transition metal's compound, BEB on Hartree–Fock's levels is off by 0.30 Å² (2.0%), but that is too few to judge. BEB on G₀W₀'s levels is off by 9.7%.", "The rates, and the cross sections away from the peak, aren't checked.", "On 23 measured first photoelectron bands of transition metals' compounds (mostly closed shells), G₀W₀ is off by a mean of 0.25 eV (2.6%) and at most 0.7 eV, which passes the limit of 5% that was set beforehand. Their deeper levels aren't checked.", "On 16 measured polarisabilities (of hydrides, halides, three metallocenes and OsO4), ωB97M-V is off by a mean of 0.31 Å³ (3.6%), which passes the limit of 6% that was set beforehand, as do its trends. It had no case like this one, so this counts as unchecked."], "vertical_ionisation_energy_eV": {"ωB97M-V": 7.98, "PBE0-D3(BJ)": 8.07, "r²SCAN-D4": 8.08, "B2GP-PLYP-D3(BJ)": 8.28}, "Hartree–Fock_orbitals_[binding_eV,kinetic_eV,electrons]": [[8.5, 45.1, 2, "moved to the ionisation energy"], [9.2, 41.6, 2], [9.5, 47.6, 2], [11.6, 61.1, 2], [11.7, 46.3, 2], [12.2, 54.4, 2], [15.5, 26.2, 4], [15.7, 31.2, 2], [16.1, 29.5, 2], [16.1, 35.0, 2], [16.7, 49.1, 2], [17.4, 51.9, 10], [17.8, 51.1, 6], [18.0, 49.9, 4], [18.1, 41.3, 2], [19.1, 50.8, 2], [22.0, 69.8, 6], [22.6, 63.4, 2], [24.9, 39.9, 2], [27.0, 36.1, 2], [29.2, 41.4, 2], [41.2, 77.6, 8], [60.7, 59.6, 6], [88.1, 37.2, 2], [307.9, 436.1, 16], [562.2, 794.4, 8]], "BEB_cross_section_Å²": {"8 eV": 0.00291, "10 eV": 0.532, "12 eV": 1.45, "15 eV": 3.15, "20 eV": 7.09, "30 eV": 14.7, "50 eV": 21.9, "70 eV": 24.0, "100 eV": 24.1, "200 eV": 20.1, "500 eV": 12.3, "1000 eV": 7.6}, "its_peak": {"eV": 86, "Å²": 24.3}, "BEB_rate_coefficient_for_Maxwellian_electrons_m³_per_s": {"kT = 2 eV": {"value": 7.5e-16, "with_the_methods'_highest_and_lowest_ionisation_energies": [6.9e-16, 7.5e-16]}, "kT = 3 eV": {"value": 4.9e-15, "with_the_methods'_highest_and_lowest_ionisation_energies": [4.7e-15, 4.9e-15]}, "kT = 5 eV": {"value": 2.9e-14, "with_the_methods'_highest_and_lowest_ionisation_energies": [2.8e-14, 2.9e-14]}, "kT = 10 eV": {"value": 1.5e-13, "with_the_methods'_highest_and_lowest_ionisation_energies": [1.5e-13, 1.5e-13]}}, "on_G₀W₀'s_levels": {"G₀W₀_levels_[binding_eV,kinetic_eV,electrons,make-up]": [[8.0, 48.0, 2, "38% C 2p, 35% Ru 4d"], [8.4, 46.0, 2, "61% C 2p, 26% Ru 4d"], [8.5, 51.2, 2, "42% Ru 4d, 33% C 2p"], [9.8, 61.6, 2, "74% Ru 4d, 20% O 2p"], [10.5, 45.9, 2, "54% C 2p, 30% Ru 4d"], [10.6, 51.8, 2, "49% Ru 4d, 25% C 2p"], [14.2, 41.6, 2, "43% C 2p, 24% C 2s"], [14.5, 26.9, 4, "61% C 2p, 35% H 1s"], [14.7, 34.4, 4, "69% C 2p"], [14.9, 40.9, 2, "48% C 2p, 24% O 2p"], [15.1, 53.6, 2, "29% O 2p, 28% C 2p"], [15.6, 51.5, 8, "52% O 2p, 32% C 2p"], [15.6, 55.4, 2, "70% O 2p, 28% C 2p"], [16.2, 40.3, 2, "50% C 2p"], [16.2, 51.6, 8, "58% O 2p, 32% C 2p"], [16.5, 56.8, 2, "39% O 2p"], [18.7, 68.4, 4, "48% O 2p, 22% C 2s"], [19.1, 70.9, 2, "56% O 2p, 21% O 2s"], [19.3, 60.7, 2, "33% O 2p, 28% C 2s"], [21.7, 41.1, 2, "38% C 2p, 38% C 2s"], [23.6, 37.1, 2, "53% C 2s, 27% H 1s"], [24.8, 42.0, 2, "74% C 2s"], [34.8, 78.8, 8, "57% O 2s"], [53.8, 60.0, 6, "97% Ru 4p", "DFT's"], [77.2, 37.5, 2, "93% Ru 4s", "DFT's"], [281.6, 435.4, 16, "99% C 1s", "DFT's"], [525.4, 793.7, 8, "100% O 1s", "DFT's"]], "BEB_cross_section_Å²": {"10 eV": 0.825, "12 eV": 2.2, "15 eV": 4.28, "20 eV": 9.95, "30 eV": 18.9, "50 eV": 26.5, "70 eV": 28.6, "100 eV": 28.4, "200 eV": 23.4, "500 eV": 14.1, "1000 eV": 8.67}, "its_peak": {"eV": 81, "Å²": 28.8}, "BEB_rate_coefficient_for_Maxwellian_electrons_m³_per_s": {"kT = 2 eV": 1.1e-15, "kT = 3 eV": 7e-15, "kT = 5 eV": 3.9e-14, "kT = 10 eV": 1.9e-13}, "agreement": "Its first level, at 8.01 eV, is within 1% of ωB97M-V's vertical ionisation energy without its spin–orbit shift. Its peak is 18% above that on Hartree–Fock's levels, and its rate at kT = 3 eV is 42% above theirs."}, "in_ωB97M-V": {"dipole_moment_D": 1.86, "mean_polarisability_Å³": 21.6}, "atoms_in_ωB97X-D3(BJ)_Å": "Ru 0.000 0.000 0.000; C 0.859 -2.327 2.327; C 0.096 -1.150 1.846; C -0.765 -0.233 2.025; C -1.759 0.466 2.875; H 0.582 -2.582 3.364; H 0.668 -3.204 1.689; H 1.942 -2.131 2.293; H -2.754 0.450 2.405; H -1.482 1.523 3.011; H -1.833 -0.007 3.868; C 1.238 -0.727 -1.303; O 1.970 -1.161 -2.065; C -1.418 -1.238 -0.500; O -2.251 -1.978 -0.727; C 1.362 1.123 0.823; O 2.143 1.752 1.360; C -0.859 1.501 -0.876; O -1.370 2.386 -1.388", "run_times": ["ωB97X-D3(BJ) relaxations of a neutral species, with its vibrations, and its single points in four functionals and with spin–orbit coupling, and its ions at that structure, its Hartree–Fock orbitals and its dipole in small fields, in PySCF (19 atoms): 1,610 s on 16 vCPUs (AMD EPYC).", "ωB97X-D3(BJ) single points of a neutral and its cation, with the neutral's Hartree–Fock orbitals and G0W0 levels, in PySCF (19 atoms): 225 s on 16 vCPUs (Intel Xeon)."]}